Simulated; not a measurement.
{"formula": "CeO2", "space_group": "Fm-3m", "property": "point defect", "of": {"defect": "interstitial Na"}, "method": {"name": "DD-RSH-CAM supercell at one k-point, with the atoms relaxed from where r²SCAN left them after a search in PBEsol, and corrected for its size, with r²SCAN's changes of energy in a larger supercell of 117 atoms", "program": "VASP 6.6.1, with our DFT code for the band gap and the permittivities, and pydefect 0.10.1 for the correction", "known_error": "This sort of defect wasn't checked systematically, but donors' levels deeper than 0.1 eV were 0.4 eV from measured ones on average, and anion vacancies' 0.2 eV; those tests had no larger supercell and no relaxation in the hybrid. This method failed a later check on impurities of many sorts, though it would have passed without the cases in Ge. It missed 6 of 24 measured levels, and we allowed at most a fifth. With each missed one put at a band edge, it was off by 19% of the gap on average, and a guess of mid-gap by 28%. That leaves out 82 more, which it hadn't settled or hadn't been run for. Of the 17 in hosts other than Ge it missed 3, and was off by 14%, against that guess's 25%."}, "notes": ["Charges from +1 to −1 were calculated, in a supercell of 60 atoms whose images lie 10.2 Å apart. There, at one mean-value k-point, away from Γ, VASP relaxed four defect structures with PBEsol, and then, with r²SCAN, the best at each charge that the defect held. A relaxation stops, often at its first step in the second functional, once it is predicted to gain under 4 meV more in the first or 8 meV in the second, and that gain is counted. One that runs out of steps may have up to 50 meV left. The size correction (after Kumagai and Oba) uses a static permittivity of 29.", "Only its likeliest places were calculated, so a lower one may have been missed. Only the nearest neighbours are listed, so longer bonds may be left out.", "The remaining notes are on the crystal's structure and ground state.", "The gap in r²SCAN is typically 20 to 30% too narrow, by our tests."], "caution": "Some of these results are doubtful; see the notes after them.", "structure": {"cell": {"a": 5.438}, "sites": [["Ce", "4a", 0, 0, 0], ["O", "8c", 0.25, 0.25, 0.25]], "relaxed_in": "r²SCAN", "starting_structure": "a measured one from the Crystallography Open Database"}, "values": {"host_band_gap_eV": 4.95, "stable_charges": null, "transition_levels": [{"charges": "+1/0", "above_valence_band_eV": null, "below_conduction_band_eV": null}]}, "ground_state": {"method": "r²SCAN", "program": "our DFT code", "energy_above_hull_meV_per_atom": 0, "magnetic_order": "none"}, "notes_on_the_results": {"notes": ["VASP then relaxed the perfect cell and two of the defect's structures in DD-RSH-CAM, on the same lattice. The perfect cell's atoms hardly moved. The valence-band top is the perfect cell's highest level, moved by r²SCAN's step from its k-point to the true top, and the gap of 4.9 eV is DD-RSH-CAM's by our DFT code. DD-RSH-CAM's share of exact exchange falls from 100% at short range to 14% at long range, which is the inverse of the crystal's electronic permittivity, and is half way between at 0.3 Å. Where a band edge is made of f levels, DD-RSH-CAM's gap can be far too wide. In our tests of CeO₂ and ThO₂, whose f shells are empty, it is 5.0 and 7.3 eV, where HSE06 gives 3.6 and 6.1.", "The study in r²SCAN has these doubts. An electron traps itself beside it by 0.34 eV, and in the perfect crystal by 0.26 eV, so the defect hardly binds it, and the energy and levels at a charge of 0 aren't counted. The hybrid started only from its structures, so a level beside a charge of 0 isn't settled here either.", "With r²SCAN, VASP also relaxed the states that are stable or nearly so in a larger supercell, of 117 atoms whose images lie 12.8 Å apart, and corrected them likewise. That changed their energies by −0.01 eV at +1 and +0.01 eV at 0. DD-RSH-CAM wasn't run in that cell, and its energies at those charges are given the same changes.", "As the Fermi level rises through the gap, the defect's charge seems to go from +1 to 0. (+1/0) isn't settled, and came out 3.47 eV above the valence-band top and 1.48 eV below the conduction-band bottom. No negative state was found to be stable in the gap (but no starting structure put a second electron into the first one's distortion).", "Counting from the valence-band top, the study from r²SCAN's energies, in HSE06's gap of 3.5 eV, has (+1/0) at 3.17 eV. That puts (+1/0) 0.34 eV below HSE06's conduction-band bottom. That study's energy at a charge of 0 isn't plain r²SCAN's, whose self-interaction tends to spread a carrier. The trapped electron's energy is taken from its orbital, as calculated in the same structure without that carrier. Not all of that study's levels are settled.", "At a charge of +1, it has 8 O at 2.36 Å and 6 Ce at 2.85 Å. At a charge of 0, with one unpaired electron and 96% of the atoms' spin on one Ce, it has 8 O at 2.37 Å and 6 Ce at 2.83 to 2.86 Å.", "The defect's own relaxation in DD-RSH-CAM gained 0.02 eV at +1 and 0.13 eV at 0. With self-interaction taken out, the study in r²SCAN traps an electron 0.34 eV from the conduction-band bottom, at a charge of 0. Methods can differ by half an eV or more on such a carrier, even on one structure.", "The following capture's numbers are only for information, and aren't settled, since its level isn't. At a charge of 0 the defect can capture a hole from the valence-band top, which frees 3.47 eV. The atoms then move, by 1.3 amu^½ Å in mass-weighted distance, and give 0.98 eV to phonons, so the emission peaks at 2.49 eV. Of that relaxation, 0.26 eV is the correction for the cell's size, mostly for the ions' polarisation beyond it. The motion and its forces are only those within the cell. By the forces that set off that motion, the phonons' mean energy is 65 meV, and so the Huang–Rhys factor is 15. That makes the band 0.59 eV wide at half its height in the cold, and 0.64 eV at 300 K. The two states' parabolas cross 1.6 eV up, which is the classical barrier to capture without light. Any error in DD-RSH-CAM's gap passes into these energies.", "Much of the conduction-band bottom lies on Ce, whose 4f levels r²SCAN misplaces, so the defect's levels are less sure than usual.", "This defect has settled charges or levels only in r²SCAN, so no other functional confirms them.", "Across a series of dopants between the atoms in this crystal, r²SCAN, HSE06 and DD-RSH-CAM mostly agree on the trend of the levels that all three give as values. Among 6 dopants, 20 pairs of those levels have the same charges and lie at least 5% of the gap apart in some functional, and all three put 16 of these pairs in the same order. That leaves out any level that one of them doesn't settle, on which they may agree less."]}, "run_times": {"this_property": ["Our DFT code, r²SCAN DFPT permittivity and Born charges with their ground state (3 atoms, 7×7×7 k-mesh, 8×8×8 k-mesh for the field's response in a reduced basis, 12×12×12 k-mesh for the sum of the electric susceptibility): 22 s on 4 vCPUs (AMD EPYC).", "Our DFT code, RPA@r²SCAN dielectric matrix at one q-point with its ground state (3 atoms, 2×2×2 k-mesh, 361 empty bands, 150 eV screening cutoff): 4 s on 4 vCPUs (Intel Xeon).", "Our DFT code, DD-RSH-CAM single point (3 atoms, 6×6×6 k-mesh): 6 s on 16 vCPUs (AMD EPYC).", "Our DFT code, DD-RSH-CAM's screened stand-in single point with band energies (3 atoms, 6×6×6 k-mesh, bands at 4 k-points): 14 s on 16 vCPUs (AMD EPYC).", "Our DFT code, r²SCAN single point (3 atoms, 6×6×6 k-mesh): 2 s on 4 vCPUs (AMD EPYC).", "Our DFT code, HSE06 single point with band energies (3 atoms, 6×6×6 k-mesh, bands at 4 k-points): 15 s on 16 vCPUs (AMD EPYC).", "Our DFT code, r²SCAN single point with band energies (3 atoms, 432 k-points, bands at 4 k-points): 3 s on 4 vCPUs (AMD EPYC).", "Our DFT code, r²SCAN DFPT Γ-point phonons, permittivity and Born charges with their ground state (3 atoms, 7×7×7 k-mesh, 8×8×8 k-mesh for the field's response in a reduced basis, 12×12×12 k-mesh for the sum of the electric susceptibility): 41 s on 4 vCPUs (AMD EPYC).", "pydefect, finite-size charge corrections, 13 runs: 2 to 4 s each on 4 vCPUs (AMD EPYC), summing to 32 s.", "Its runs, timed or not, include those on the perfect crystal, and the semilocal search for the defect's structures."]}}